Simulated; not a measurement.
{"formula": "La3AgSnSe7", "space_group": "P6_3", "property": "effective masses", "method": {"name": "r²SCAN+rVV10 without spin–orbit coupling or phonons, as the bare bands' conductivity masses, averaged over each edge's carriers at 300 K", "program": "The DFT code and BoltzTraP2 26.3.1", "known_error": "In our tests against HSE06 with spin–orbit coupling, r²SCAN's mean masses were 8% off for the electrons of 12 semiconductors and 13% off for the holes of nine, which were mostly too light."}, "notes": ["A carrier's mass is the harmonic mean over directions.", "The distance to the next band is the least at one k-point, among the states within 0.1 eV of the edge.", "Spin–orbit coupling on its heavy atoms can change the masses markedly.", "Coordinates of k are in the reciprocal axes of the conventional cell.", "The remaining notes are on the crystal's structure and ground state.", "r²SCAN+rVV10 puts Cu's and Ag's filled d levels too high, so such a compound's gap is typically 0.6 to 1.1 eV too narrow, and can close."], "values": {"electron_mass_mₑ": 0.89, "electron_masses_by_direction_mₑ": {"in the ab plane": 1.3, "along c": 0.55}, "electron_density_of_states_mass_mₑ": 1.5, "effective_density_of_conduction_states_at_300_K_per_cm3": 4.4e+19, "conduction_bottom_at": "near k = (0, 0, 0.33)", "distance_to_the_next_conduction_band_eV": 0.34, "hole_mass_mₑ": 0.91, "hole_masses_by_direction_mₑ": {"in the ab plane": 1.6, "along c": 0.48}, "hole_density_of_states_mass_mₑ": 1.2, "effective_density_of_valence_states_at_300_K_per_cm3": 3.4e+19, "valence_top_at": "Γ", "distance_to_the_next_valence_band_eV": 0.02}, "structure": {"cell": {"a": 10.839, "c": 6.26}, "sites": [["Ag", "2a", 0, 0, 0], ["La", "6c", 0.1347, 0.3576, 0.4409], ["Sn", "2b", "1/3", "2/3", 0.8586], ["Se", "2b", "1/3", "2/3", 0.2558], ["Se", "6c", 0.0886, 0.5734, 0.6914], ["Se", "6c", 0.1037, 0.2691, 0.9628]], "relaxed_in": "r²SCAN+rVV10", "starting_structure": "a calculated one from the Materials Project"}, "ground_state": {"method": "r²SCAN+rVV10", "program": "dft", "energy_above_hull_meV_per_atom": 0, "magnetic_order": "none"}, "run_times": {"this_property": ["r²SCAN+rVV10 single point with band energies, 6 runs (24 atoms, 36 k-points): from 29 s (bands at 16 k-points) to 3.9 min (bands at 246 k-points) on 16 vCPUs (AMD EPYC), summing to 16 min.", "BoltzTraP2, band interpolation and Boltzmann transport (24 atoms, 7 bands, 595 irreducible k-points): 15 s on 4 vCPUs (Intel Xeon).", "Together these used 4.3 vCPU-hours."]}}